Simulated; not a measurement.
{"formula": "CsCuH2", "space_group": "R-3m", "property": "refractive index and optical absorption", "method": {"name": "r²SCAN by independent particles, moved to HSE06's gap, without excitons, local fields, phonons or spin–orbit coupling", "program": "dft", "known_error": "In our tests on 54 crystals with direct gaps over 1.2 eV, it missed the refractive index measured below the gap by 3% on average, while Abbe numbers were about a quarter too high, and absorption near the edge was often only half the measured."}, "notes": ["The onsets share the error of HSE06's gap. In our tests on 80 compounds of Cu or Ag, HSE06 missed the measured gap by 0.35 eV on average, and was usually too narrow.", "Coordinates of k are in the reciprocal axes of the conventional cell."], "caution": "Some of these results are doubtful; see the notes after them.", "structure": {"cell": {"a": 9.325, "c": 17.512}, "sites": [["Cs", "18h", 0.1398, 0.8602, 0.1034], ["Cu", "18h", 0.0948, 0.9052, 0.3049], ["H", "18h", 0.1072, 0.8928, 0.7194], ["H", "18h", 0.1397, 0.8603, 0.3971]], "relaxed_in": "r²SCAN", "starting_structure": "a calculated one from the Alexandria database"}, "values": {"refractive_index_at_long_wavelengths": 2.16, "electronic_permittivity": 4.68, "refractive_index_at_589_nm": 2.47, "refractive_index_at_589_nm_by_polarisation": {"across c": 2.51, "along c": 2.39}, "birefringence_at_long_wavelengths": 0.056, "birefringence_at_589_nm": 0.115, "abbe_number": null, "onset_of_direct_absorption_at_1_per_μm_eV": 1.81, "onset_above_band_gap_eV": 0.56, "onset_of_direct_absorption_at_10_per_μm_eV": 2.48, "direct_absorption_at_589_nm_per_μm": 2.2, "efficiency_of_an_ideal_solar_cell_0.5_μm_thick_by_direct_absorption_percent": 17.9}, "ground_state": {"method": "r²SCAN", "program": "dft", "energy_above_hull_meV_per_atom": 81, "magnetic_order": "none"}, "notes_on_the_results": {"notes": ["Every transition is moved up by 0.83 eV, which makes the least direct gap 1.55 eV, as in HSE06. The band gap in HSE06 is 1.25 eV, and without phonons nothing is absorbed between the two.", "The transition across r²SCAN's least direct gap, at a point near k = (0.05, 0.15, 0.09), is forbidden or nearly so: its Kane energy 2|p|²/m is under 0.01 eV. No transition at that point up to 3.0 eV higher has a mean Kane energy of 1 eV.", "Some polarisation reaches 1 per μm at 1.75 eV, and at 1.90 eV all of them do, a spread of 0.15 eV. By axis, it is first reached at 1.75 eV across c and 1.90 eV along c.", "Up to 9 eV, the mean ε₂, smoothed by 0.1 eV, has peaks of 2.9 at 2.6 eV, 5.0 at 4.2 eV, 4.4 at 4.8 eV and 3.0 at 8.4 eV.", "Light of 589 nm lies above the direct gap, so the index there is the real part of a complex one, which we haven't tested and which can change fast with the wavelength. The mean index rises by 0.1950 from 656 to 486 nm, for an Abbe number of 7.5, which doesn't count, since the crystal absorbs at or near those wavelengths.", "Sunlight (AM1.5G) offers 37.7 mA/cm² above the band gap of 1.25 eV, of which a film 500 nm thick on a mirror, with no reflection at its front, absorbs 20.8 by direct transitions. With only the radiative loss of a perfect absorber with that gap, a film's efficiency would be 17.9%. With so indirect a gap a real film also absorbs with a phonon's help, as silicon does, and could be far more efficient. That is as uncertain as the absorption near the edge.", "The shift exceeds the gap that it corrects, so the strength of the absorption near the edge is uncertain.", "The remaining notes are on the crystal's structure and ground state.", "The crystal lies 81 meV per atom above another structure of this formula, one from our own calculations in space group C2/c.", "In r²SCAN, a gap as narrow as this crystal's is often half the real one, or less."]}, "run_times": {"this_property": ["HSE06 single point with band energies (24 atoms, 50 k-points, bands at 3 k-points): 2.2 min on 16 vCPUs (Intel Xeon).", "r²SCAN single point with independent-particle optics (24 atoms, 80 k-points, 177 bands, k·p interpolation between the k-points): 2.5 min on 4 vCPUs (Intel Xeon).", "r²SCAN single point with independent-particle optics (24 atoms, 80 k-points, 1 k-point for the optics, 33 empty bands): 48 s on 4 vCPUs (Intel Xeon).", "Together these used 48 vCPU-minutes."]}}